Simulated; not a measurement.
{"formula": "AcMgH5", "space_group": "Cmcm", "property": "band gap under pressure", "method": {"name": "r²SCAN, from cells of slightly less and more volume with the shape and atoms relaxed, at 0 K", "program": "dft", "known_error": "In our tests of r²SCAN on nine mostly stiff crystals without moments, the gap's dE/d ln V was on average 1.0 eV from the measured one and its dE/dP 7 meV per GPa, though a soft crystal's error per GPa can be many times that."}, "notes": ["The slopes leave out spin–orbit coupling, which can change them.", "The remaining notes are on the crystal's structure and ground state.", "The gap in r²SCAN is typically 20 to 30% too narrow, by our tests."], "caution": "Some of these results are doubtful; see the notes after them.", "values": {"gap_slope_with_pressure_meV_per_GPa": null, "gap_slope_with_log_volume_eV": null, "least_direct_gap_slope_with_log_volume_eV": 0.77, "hydrostatic_bulk_modulus_GPa": 63.8}, "structure": {"cell": {"a": 4.575, "b": 12.958, "c": 5.103}, "sites": [["Ac", "4c", 0, 0.1474, 0.25], ["Mg", "4c", 0, 0.4265, 0.25], ["H", "4c", 0, 0.8527, 0.25], ["H", "8e", 0.2442, 0, 0], ["H", "8f", 0, 0.3203, 0.51]], "relaxed_in": "r²SCAN", "starting_structure": "a guess, made by putting other elements into another crystal's structure, and relaxing or resizing it with learned potentials"}, "ground_state": {"method": "r²SCAN", "program": "dft", "energy_above_hull_meV_per_atom": 5, "band_gap_eV": 2.38, "band_gap_with_spin_orbit_eV": 2.39, "magnetic_order": "none"}, "notes_on_the_results": {"notes": ["With 2% less and more volume (steps of 0.02 in ln V), and the shape and atoms relaxed, the pressure changes by +1.33 and −1.22 GPa, which is a bulk modulus of 63.8 GPa. Each 1% of volume changes a by 0.43%, b by 0.34% and c by 0.23%.", "The r²SCAN gap changes by −15 meV when squeezed and by +2 meV when stretched. Those make no single slope, as the top of the valence bands moves to another k-point when squeezed. The squeezed side alone gives a dE/d ln V of 0.73 eV and the stretched side 0.09, and neither counts as a result.", "The least direct gap changes by −16 meV when squeezed and by +15 meV when stretched, so its dE/d ln V is 0.77 eV and its dE/dP is −12.0 meV per GPa.", "A small strain leads to a lower energy, so the structure may be unstable, and these results are for it with its symmetry kept.", "A slope of under 1 eV in the volume is within the method's error, so even its sign is unsure."]}, "run_times": {"this_property": ["r²SCAN relaxation in a fixed cell, 6 runs (14 atoms, 240 k-points): from 8 s (3 steps) to 35 s (6 steps) on 16 vCPUs, summing to 1.9 min.", "r²SCAN single point with band energies, 3 runs (14 atoms, 75 k-points, bands at 54 k-points): 16 to 17 s each on 4 vCPUs (Intel Xeon), summing to 50 s.", "Together these used 33 vCPU-minutes."]}}